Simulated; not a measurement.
{"series": "Ions by the loss of X from CCl2IX, in the gas", "what_changes": "the ligand X", "about": "These values are gathered from the members' own records, and the series may have further members that aren't given here. A pair of members is compared in the methods that have both. The methods disagree on it if two put it in opposite orders, each by more than any stated margin, and it's otherwise too close to tell if one is within that margin. Signs are counted likewise. A percentage is null where the mean size is within the margin. Agreement between methods doesn't show that they're right.", "quantities": [{"quantity": "the threshold at 0 K of dissociative attachment, with the electron on what is lost, in eV", "methods_and_checks": ["A threshold is the least energy that an electron has to bring for the parts at rest, with no barrier or resonance calculated, and a negative one means that the step gives out energy. Single points in PySCF, in a triple-zeta basis with diffuse functions (quadruple zeta for CCSD(T)), on ωB97X-D3(BJ) structures, with a shared spin–orbit shift and, unless the value is vertical, zero-point energy. A member may never have been made. Each ion has the lowest form that any start reached. Other isomers weren't searched for, and may lie lower. Thresholds of attachment aren't checked against measurements."], "members": [{"member": "e⁻ + CHCl2I → CCl2I + H⁻ (X = H)", "ωB97M-V": 3.15, "PBE0-D3(BJ)": 3.13, "r²SCAN-D4": 2.97, "B2GP-PLYP-D3(BJ)": 3.31, "CCSD(T)": 3.2}, {"member": "e⁻ + CFCl2I → CCl2I + F⁻ (X = F)", "ωB97M-V": 1.12, "PBE0-D3(BJ)": 1.02, "r²SCAN-D4": 0.99, "B2GP-PLYP-D3(BJ)": 0.94, "CCSD(T)": 1.05}, {"member": "e⁻ + CCl2BrI → CCl2I + Br⁻ (X = Br)", "ωB97M-V": -1.06, "PBE0-D3(BJ)": -1.14, "r²SCAN-D4": -1.28, "B2GP-PLYP-D3(BJ)": -1.04, "CCSD(T)": -1.04}], "agreement": {"margin": 0.05, "all methods": {"on_each_member's_sign": {"agree": 3, "disagree": 0}, "on_each_pair's_order": {"agree": 3, "disagree": 0}}, "PBE0-D3(BJ) against ωB97M-V": {"on_each_member's_sign": {"agree": 3, "disagree": 0}, "on_each_pair's_order": {"agree": 3, "disagree": 0}, "mean_difference": -0.0667, "mean_absolute_difference_as_percent_of_the_mean_size": 3.8, "mean_absolute_difference_in_changes_between_members_as_percent_of_their_mean_size": 1.9}, "r²SCAN-D4 against ωB97M-V": {"on_each_member's_sign": {"agree": 3, "disagree": 0}, "on_each_pair's_order": {"agree": 3, "disagree": 0}, "mean_difference": -0.177, "mean_absolute_difference_as_percent_of_the_mean_size": 9.9, "mean_absolute_difference_in_changes_between_members_as_percent_of_their_mean_size": 2.1}, "B2GP-PLYP-D3(BJ) against ωB97M-V": {"on_each_member's_sign": {"agree": 3, "disagree": 0}, "on_each_pair's_order": {"agree": 3, "disagree": 0}, "mean_difference": 0.0, "mean_absolute_difference_as_percent_of_the_mean_size": 6.8, "mean_absolute_difference_in_changes_between_members_as_percent_of_their_mean_size": 8.1}, "CCSD(T) against ωB97M-V": {"on_each_member's_sign": {"agree": 3, "disagree": 0}, "on_each_pair's_order": {"agree": 3, "disagree": 0}, "mean_difference": 0.0, "mean_absolute_difference_as_percent_of_the_mean_size": 2.6, "mean_absolute_difference_in_changes_between_members_as_percent_of_their_mean_size": 2.9}}}, {"quantity": "the threshold at 0 K of dissociative ionisation, in eV", "methods_and_checks": ["A threshold is the least energy that an electron has to bring for the parts at rest, with no barrier or resonance calculated, and a negative one means that the step gives out energy. Single points in PySCF, in a triple-zeta basis with diffuse functions (quadruple zeta for CCSD(T)), on ωB97X-D3(BJ) structures, with a shared spin–orbit shift and, unless the value is vertical, zero-point energy. A member may never have been made. Each ion has the lowest form that any start reached. Other isomers weren't searched for, and may lie lower. The check that follows covers only the members that are marked as within it. On 16 measured thresholds of dissociative ionisation (of halomethanes, three hydrides and three carbonyls), ωB97M-V is off by a mean of 0.25 eV (2.1%), which passes the limit of 3% that was set beforehand, as do its trends."], "members": [{"member": "e⁻ + CHCl2I → CCl2I⁺ + H + 2 e⁻ (X = H)", "note": "It's within the check.", "ωB97M-V": 11.7, "PBE0-D3(BJ)": 11.55, "r²SCAN-D4": 11.45, "B2GP-PLYP-D3(BJ)": 11.57, "CCSD(T)": 11.73}, {"member": "e⁻ + CFCl2I → CCl2I⁺ + F + 2 e⁻ (X = F)", "note": "It's within the check.", "ωB97M-V": 12.24, "PBE0-D3(BJ)": 12.08, "r²SCAN-D4": 12.07, "B2GP-PLYP-D3(BJ)": 12.04, "CCSD(T)": 12.21}, {"member": "e⁻ + CCl2BrI → CCl2I⁺ + Br + 2 e⁻ (X = Br)", "note": "It's within the check.", "ωB97M-V": 9.96, "PBE0-D3(BJ)": 9.95, "r²SCAN-D4": 9.84, "B2GP-PLYP-D3(BJ)": 9.94, "CCSD(T)": 10.04}], "agreement": {"margin": 0.05, "all methods": {"on_each_member's_sign": {"agree": 3, "disagree": 0}, "on_each_pair's_order": {"agree": 3, "disagree": 0}}, "PBE0-D3(BJ) against ωB97M-V": {"on_each_member's_sign": {"agree": 3, "disagree": 0}, "on_each_pair's_order": {"agree": 3, "disagree": 0}, "mean_difference": -0.107, "mean_absolute_difference_as_percent_of_the_mean_size": 0.9, "mean_absolute_difference_in_changes_between_members_as_percent_of_their_mean_size": 6.6}, "r²SCAN-D4 against ωB97M-V": {"on_each_member's_sign": {"agree": 3, "disagree": 0}, "on_each_pair's_order": {"agree": 3, "disagree": 0}, "mean_difference": -0.18, "mean_absolute_difference_as_percent_of_the_mean_size": 1.6, "mean_absolute_difference_in_changes_between_members_as_percent_of_their_mean_size": 5.7}, "B2GP-PLYP-D3(BJ) against ωB97M-V": {"on_each_member's_sign": {"agree": 3, "disagree": 0}, "on_each_pair's_order": {"agree": 3, "disagree": 0}, "mean_difference": -0.117, "mean_absolute_difference_as_percent_of_the_mean_size": 1.0, "mean_absolute_difference_in_changes_between_members_as_percent_of_their_mean_size": 7.9}, "CCSD(T) against ωB97M-V": {"on_each_member's_sign": {"agree": 3, "disagree": 0}, "on_each_pair's_order": {"agree": 3, "disagree": 0}, "mean_difference": 0.0267, "mean_absolute_difference_as_percent_of_the_mean_size": 0.4, "mean_absolute_difference_in_changes_between_members_as_percent_of_their_mean_size": 4.8}}}, {"quantity": "the threshold at 0 K of dissociative attachment, with the electron on what remains, in eV", "methods_and_checks": ["A threshold is the least energy that an electron has to bring for the parts at rest, with no barrier or resonance calculated, and a negative one means that the step gives out energy. Single points in PySCF, in a triple-zeta basis with diffuse functions (quadruple zeta for CCSD(T)), on ωB97X-D3(BJ) structures, with a shared spin–orbit shift and, unless the value is vertical, zero-point energy. A member may never have been made. Each ion has the lowest form that any start reached. Other isomers weren't searched for, and may lie lower. Thresholds of attachment aren't checked against measurements."], "members": [{"member": "e⁻ + CHCl2I → CCl2I⁻ + H (X = H)", "ωB97M-V": 1.77, "PBE0-D3(BJ)": 1.7, "r²SCAN-D4": 1.54, "B2GP-PLYP-D3(BJ)": 1.72, "CCSD(T)": 1.69}, {"member": "e⁻ + CFCl2I → CCl2I⁻ + F (X = F)", "ωB97M-V": 2.31, "PBE0-D3(BJ)": 2.23, "r²SCAN-D4": 2.16, "B2GP-PLYP-D3(BJ)": 2.19, "CCSD(T)": 2.16}, {"member": "e⁻ + CCl2BrI → CCl2I⁻ + Br (X = Br)", "ωB97M-V": 0.03, "PBE0-D3(BJ)": 0.1, "r²SCAN-D4": -0.06, "B2GP-PLYP-D3(BJ)": 0.09, "CCSD(T)": -0.01}], "agreement": {"margin": 0.05, "all methods": {"on_each_member's_sign": {"agree": 2, "disagree": 1}, "on_each_pair's_order": {"agree": 3, "disagree": 0}}, "PBE0-D3(BJ) against ωB97M-V": {"on_each_member's_sign": {"agree": 2, "disagree": 0, "too_close_to_tell": 1}, "on_each_pair's_order": {"agree": 3, "disagree": 0}, "mean_difference": -0.0267, "mean_absolute_difference_as_percent_of_the_mean_size": 5.4, "mean_absolute_difference_in_changes_between_members_as_percent_of_their_mean_size": 6.6}, "r²SCAN-D4 against ωB97M-V": {"on_each_member's_sign": {"agree": 2, "disagree": 0, "too_close_to_tell": 1}, "on_each_pair's_order": {"agree": 3, "disagree": 0}, "mean_difference": -0.157, "mean_absolute_difference_as_percent_of_the_mean_size": 11.4, "mean_absolute_difference_in_changes_between_members_as_percent_of_their_mean_size": 6.1}, "B2GP-PLYP-D3(BJ) against ωB97M-V": {"on_each_member's_sign": {"agree": 2, "disagree": 0, "too_close_to_tell": 1}, "on_each_pair's_order": {"agree": 3, "disagree": 0}, "mean_difference": -0.0367, "mean_absolute_difference_as_percent_of_the_mean_size": 5.6, "mean_absolute_difference_in_changes_between_members_as_percent_of_their_mean_size": 7.9}, "CCSD(T) against ωB97M-V": {"on_each_member's_sign": {"agree": 2, "disagree": 0, "too_close_to_tell": 1}, "on_each_pair's_order": {"agree": 3, "disagree": 0}, "mean_difference": -0.09, "mean_absolute_difference_as_percent_of_the_mean_size": 6.6, "mean_absolute_difference_in_changes_between_members_as_percent_of_their_mean_size": 4.8}}}]}